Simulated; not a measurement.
{"formula": "CuNb3O8", "space_group": "P2_1/c", "property": "point defect", "of": {"defect": "interstitial O"}, "method": {"name": "HSE06 supercell at one k-point, with the atoms held where r²SCAN left them after a search in PBEsol, and corrected for its size", "program": "VASP 6.6.1, with our DFT code for the band gap and the permittivities, and pydefect 0.10.1 for the correction"}, "notes": ["Charges from 0 to −2 were calculated, in a supercell of 96 atoms whose images lie 9.1 Å apart. There, at one mean-value k-point, away from Γ, VASP relaxed nine defect structures with PBEsol, and then, with r²SCAN, the best at each charge that the defect held. A relaxation stops, often at its first step in the second functional, once it is predicted to gain under 4 meV more in the first or 8 meV in the second, and that gain is counted. One that runs out of steps may have up to 50 meV left. The size correction (after Kumagai and Oba) uses a static permittivity of 28 to 54 by axis.", "Only its likeliest places were calculated, so a lower one may have been missed.", "The remaining notes are on the crystal's structure and ground state.", "r²SCAN binds monovalent Cu in oxides too weakly against divalent Cu and the metal, by about 0.1 eV for each Cu atom in our test against measurement. So it makes Cu₂O unstable against CuO and Cu, though the real one is stable.", "r²SCAN puts Cu's and Ag's filled d levels too high, so such a compound's gap is typically 0.8 to 1.5 eV too narrow, and can close."], "caution": "Some of these results are doubtful; see the notes after them.", "values": {}, "structure": {"cell": {"a": 7.523, "b": 5.047, "c": 15.314, "beta": 107.35}, "sites": [["Cu", "4e", 0.2409, 0.244, 0.0801], ["Nb", "4e", 0.0164, 0.7448, 0.1645], ["Nb", "4e", 0.2478, 0.7494, 0.4242], ["Nb", "4e", 0.4911, 0.2378, 0.3324], ["O", "4e", 0.0032, 0.0692, 0.0987], ["O", "4e", 0.0849, 0.581, 0.7844], ["O", "4e", 0.1475, 0.0734, 0.4527], ["O", "4e", 0.2349, 0.6025, 0.1549], ["O", "4e", 0.2782, 0.0781, 0.8452], ["O", "4e", 0.3507, 0.6028, 0.5387], ["O", "4e", 0.416, 0.0724, 0.2182], ["O", "4e", 0.4585, 0.5737, 0.8995]], "relaxed_in": "r²SCAN", "starting_structure": "a calculated one from the Materials Project"}, "ground_state": {"method": "r²SCAN", "program": "our DFT code", "energy_above_hull_meV_per_atom": 18, "magnetic_order": "none"}, "notes_on_the_results": {"notes": ["VASP then ran HSE06 on three of the defect's structures and on the perfect cell, with the atoms held. Those are the states that were stable in r²SCAN or might become so, and the hybrid hasn't tested any other charge. The valence-band top is the perfect cell's highest level, moved by r²SCAN's step from its k-point to the true top, and the gap of 1.8 eV is HSE06's by our DFT code.", "Its levels in HSE06 aren't settled, since not every run finished soundly.", "Counting from the valence-band top, the study from r²SCAN's energies, in the same gap, has (0/−1) not settled; (−1/−2) at 0.88 eV.", "These further numbers aren't settled. By HSE06's own states, at −1 and −2, (−1/−2) lies 0.79 eV below the conduction-band bottom."], "on_the_method": {"known_error": "This sort of defect wasn't checked systematically, but donors' levels deeper than 0.1 eV were 0.3 eV from measured ones on average, and anion vacancies' 0.5 eV."}}, "run_times": {"this_property": ["Our DFT code, r²SCAN single point (48 atoms, 18 k-points): 26 s on 4 vCPUs (AMD EPYC).", "Our DFT code, HSE06 single point with band energies (48 atoms, 32 k-points, bands at 2 k-points): 9.2 min on 32 vCPUs (AMD EPYC).", "Our DFT code, r²SCAN single point with band energies (48 atoms, 36 k-points, bands at 4 k-points): 18 s on 16 vCPUs (AMD EPYC).", "Our DFT code, r²SCAN DFPT Γ-point phonons, permittivity and Born charges with their ground state (48 atoms, 48 k-points, further k-points of its own for the field's response): 11 min on 16 vCPUs (AMD EPYC).", "pydefect, finite-size charge corrections, 8 runs: 2 to 4 s each on 4 vCPUs, summing to 20 s.", "Its runs, timed or not, include those on the perfect crystal, and the semilocal search for the defect's structures."]}}